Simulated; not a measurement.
{"subject": "a clean grain boundary", "material": "Ir (fcc)", "boundary": "Σ9 (110) twist boundary", "method": "Plane-wave PAW DFT in our DFT code, at 0 K, without vibrations or spin–orbit coupling. The cell is a periodic bicrystal of 170 atoms, with two equivalent boundaries about 13 Å apart. r²SCAN relaxed its atoms (to 0.01 eV/Å, from a shaken start in place of the program's test for saddles) and its third vector, with the other two held at r²SCAN's bulk lattice. The boundary's energy is the bicrystal's excess over the perfect crystal, on the same k-points in the plane. The work of separation is the energy to part one boundary into two faces in the same repeat, so it has no plastic work and no larger reconstruction. The faces are as the cut leaves them, and may keep part of the boundary. r²SCAN relaxed the faces on a coarser mesh, and their energy is on the bicrystal's. The values in PBEsol and RPBE are single points on r²SCAN's structures, scaled evenly to each method's own bulk volume. The bicrystal's mesh has 36 k-points, a Gaussian smearing of 0.15 eV is extrapolated to none, and the smooth cutoff's middle is 570 eV in r²SCAN, 450 eV in PBEsol and 450 eV in RPBE. The search for lower electronic states was on for these energies.", "search": "Potentials only proposed the structures. 5,747 trials, many with annealing, varied the grains' slide and the boundary's number of atoms, in one coincidence cell alone. Most ran on the learned potential NEP89, and the learned potential PET-MAD ranked the best. The first two searches, which were independent, ended on the same energy. r²SCAN relaxed 3 candidates, and this is the lowest that ended soundly, or the simplest within 0.003 J/m² plus 0.7% of it. The cut is the weakest that the potential found among 131 flat and wavy ones, with the two weakest compared in r²SCAN.", "lab_check": "This sort missed its lab check, of clean boundaries in metals. The median of three of our higher-energy boundaries stood for a polycrystal. The energies were measured hot, and ours are at 0 K. Works of separation are unchecked.", "our_tests": "These are of samples from all our crystals. Of 62 boundaries searched again, about three times as long and from other seeds, 4 fell by 3 to 5% in energy and no other by over 1%. In 30, grains 1.7 times as thick changed the energy by 1.3% on average (at most 6.5%), and the excess volume by 0.03 Å (10% of its mean). Relaxing 13 again, with no symmetry and the program's own tolerances and test for saddles, left 12 within 0.5%, while one grain of the other transformed. On six, VASP's r²SCAN was within 3% of our DFT code's in the work of separation, and in the energy within 4%, or 0.003 J/m² for a twin of 0.02.", "geometry": {"disorientation_deg": 38.9, "lower_grain's_directions": {"x": "[1-14]", "y": "[2-2-1]"}, "r²SCAN_lattice_constants_A": [3.845, 3.845, 3.845], "in_series": ["twist on (110), at 38.9° (the twist angle)"]}, "boundary_energy_J_m2": {"r²SCAN": 2.028, "PBEsol": 2.203, "RPBE": 1.851}, "work_of_separation_J_m2": {"r²SCAN": 4.54, "PBEsol": 4.81, "RPBE": 3.66}, "agreement": "The methods agree on the sign of the boundary's energy, and span 17% of r²SCAN's value. The methods agree on the sign of the work of separation, and span 25% of r²SCAN's value.", "r²SCAN_plain_faces": {"about": "r²SCAN relaxed the perfect crystal's slab, 14 Å thick or more and in its smallest repeat, at the flat cut on this plane that the potential found weakest. Where the grains' planes differ, it's the mean of their two slabs. The work to those faces is the work of that cleaving less the boundary's energy.", "work_of_cleaving_the_perfect_crystal_J_m2": 6.31, "work_of_separation_to_those_faces_J_m2": 4.28}, "r²SCAN_form": {"about": "A bond joins atoms within 3.28 Å. An atom is disturbed if its nearest shells, of twelve or more atoms, lie, as a root mean square, over a tenth of the shortest bond from their places in either grain. A hole's radius is the distance from its middle to the nearest nucleus. Counts are for one boundary.", "excess_volume_A3_per_A2": 0.38, "repeat_in_coincidence_cells": 1, "repeat's_area_A2": 94.1, "the_boundary's_plane_is": "no mirror or glide plane", "disturbed_atoms_per_nm2": 42.5, "net_bonds_missing_per_nm2": 26.6, "bonds_cut_in_separation_per_nm2": 45.7, "shortest_distances_A": {"bicrystal": {"Ir–Ir": 2.45}, "bulk": {"Ir–Ir": 2.72}}, "roomiest_hole's_radius_A": {"bicrystal": 2.17, "bulk": 1.92}}, "r²SCAN_sites": {"about": "The 12 most disturbed of the boundary's unlike sites, and then the bulk's.", "columns": ["element", "height_over_the_boundary_A", "in_each_repeat", "bonds", "shortest_bond_A", "mean_bond_A", "voronoi_volume_A3", "bader_charge_e"], "rows": [["Ir", 0.09, 2, 8, 2.45, 2.71, 16.5, 0.01], ["Ir", 0.27, 2, 11, 2.54, 2.78, 16.0, -0.01], ["Ir", 0.01, 2, 10, 2.49, 2.64, 14.2, -0.04], ["Ir", 0.25, 2, 10, 2.45, 2.7, 15.3, -0.02], ["Ir", 1.21, 2, 11, 2.52, 2.72, 14.8, 0.0], ["Ir", 1.1, 2, 12, 2.62, 2.78, 15.3, 0.0], ["Ir", 2.59, 2, 11, 2.62, 2.68, 14.3, -0.03], ["Ir", 1.25, 2, 11, 2.54, 2.72, 15.0, -0.01], ["Ir", 1.26, 2, 11, 2.54, 2.72, 15.0, 0.0], ["Ir", 1.18, 2, 10, 2.59, 2.71, 15.6, 0.02], ["Ir", 1.33, 2, 11, 2.5, 2.68, 14.0, -0.03], ["Ir", 2.43, 2, 11, 2.65, 2.74, 15.4, 0.03], ["Ir", "bulk", null, 12, 2.72, 2.72, 14.2, 0.0]]}, "r²SCAN_other_forms": [{"repeat_in_coincidence_cells": 1, "boundary_energy_J_m2": 2.076, "excess_volume_A3_per_A2": 0.43}, {"repeat_in_coincidence_cells": 1, "boundary_energy_J_m2": 2.12, "excess_volume_A3_per_A2": 0.48}], "r²SCAN_structure": {"about": "The relaxed bicrystal, in Cartesian Å. One boundary lies at z = 13.22, and the other at about 1.", "cell": [[8.156, 0.0, 0.0], [0.0, 11.535, 0.0], [3.654, 5.149, 26.439]], "atoms": ["Ir 0.67 10.59 0.03", "Ir 2.54 5.36 0.10", "Ir 6.99 4.22 0.11", "Ir 4.37 0.21 0.15", "Ir 7.92 1.59 0.18", "Ir 1.51 7.98 0.18", "Ir 5.08 9.23 0.26", "Ir 5.04 6.20 1.09", "Ir 4.55 3.64 1.11", "Ir 7.03 7.78 1.28", "Ir 6.77 11.13 1.35", "Ir 2.69 9.99 1.37", "Ir 2.94 1.84 1.43", "Ir 0.96 3.41 1.62", "Ir 0.48 5.97 1.63", "Ir 1.01 11.90 2.46", "Ir 5.62 1.62 2.52", "Ir 3.86 8.02 2.55", "Ir 8.45 9.39 2.58", "Ir 2.92 5.38 2.61", "Ir 6.64 4.24 2.62", "Ir 4.75 10.55 2.69", "Ir 6.17 8.57 3.83", "Ir 1.56 7.34 3.83", "Ir 3.33 1.01 3.85", "Ir 7.94 2.27 3.86", "Ir 5.21 6.09 3.87", "Ir 4.32 3.53 3.88", "Ir 7.01 11.24 3.96", "Ir 0.70 4.78 3.96", "Ir 2.48 9.92 3.98", "Ir 1.14 11.89 5.22", "Ir 5.66 1.61 5.22", "Ir 7.48 6.73 5.23", "Ir 3.85 8.01 5.23", "Ir 8.36 9.27 5.26", "Ir 2.06 2.88 5.26", "Ir 2.96 5.44 5.29", "Ir 4.75 10.58 5.29", "Ir 6.57 4.18 5.30", "Ir 3.41 12.50 6.57", "Ir 1.58 7.36 6.58", "Ir 6.10 8.66 6.59", "Ir 5.21 6.10 6.60", "Ir 7.93 2.25 6.61", "Ir 8.84 4.80 6.62", "Ir 4.31 3.53 6.63", "Ir 7.03 11.21 6.66", "Ir 2.49 9.93 6.66", "Ir 5.66 1.60 7.92", "Ir 1.13 11.86 7.93", "Ir 3.85 8.00 7.95", "Ir 7.47 6.73 7.96", "Ir 8.38 9.29 7.98", "Ir 2.94 5.44 7.99", "Ir 2.06 2.88 7.99", "Ir 6.58 4.17 8.00", "Ir 4.75 10.57 8.01", "Ir 1.59 7.36 9.29", "Ir 3.40 12.49 9.29", "Ir 5.20 6.10 9.30", "Ir 6.10 8.65 9.32", "Ir 7.95 2.26 9.32", "Ir 4.30 3.53 9.35", "Ir 8.84 4.81 9.35", "Ir 2.50 9.92 9.36", "Ir 7.02 11.18 9.36", "Ir 5.68 13.15 10.61", "Ir 7.46 6.75 10.62", "Ir 9.31 11.83 10.62", "Ir 3.84 8.00 10.70", "Ir 2.95 5.44 10.71", "Ir 8.37 9.26 10.72", "Ir 4.83 10.52 10.73", "Ir 6.60 4.19 10.75", "Ir 1.98 2.97 10.76", "Ir 3.41 12.52 11.89", "Ir 9.68 7.30 11.96", "Ir 5.24 6.16 11.97", "Ir 7.86 13.68 12.00", "Ir 4.29 3.52 12.03", "Ir 2.54 9.91 12.06", "Ir 7.15 11.17 12.13", "Ir 7.67 5.57 12.95", "Ir 7.20 8.13 12.96", "Ir 5.22 9.70 13.15", "Ir 5.47 13.08 13.21", "Ir 9.55 11.94 13.23", "Ir 9.29 3.75 13.31", "Ir 3.60 7.89 13.47", "Ir 3.11 5.33 13.49", "Ir 3.08 13.84 14.32", "Ir 6.64 3.55 14.40", "Ir 8.39 9.94 14.40", "Ir 3.79 11.33 14.43", "Ir 9.33 7.31 14.47", "Ir 5.61 6.17 14.48", "Ir 7.49 12.48 14.55", "Ir 6.06 10.49 15.65", "Ir 2.53 9.28 15.70", "Ir 4.31 4.21 15.73", "Ir 8.91 14.47 15.73", "Ir 7.04 8.03 15.74", "Ir 7.93 5.46 15.74", "Ir 3.39 6.72 15.81", "Ir 5.24 13.17 15.82", "Ir 9.76 11.85 15.84", "Ir 8.39 9.94 17.09", "Ir 6.59 3.54 17.10", "Ir 2.95 13.82 17.10", "Ir 4.77 8.66 17.10", "Ir 3.88 11.20 17.10", "Ir 10.20 4.81 17.11", "Ir 5.68 6.12 17.15", "Ir 9.28 7.37 17.15", "Ir 7.49 12.51 17.15", "Ir 6.14 10.58 18.44", "Ir 4.32 4.18 18.45", "Ir 10.67 9.30 18.46", "Ir 8.84 14.43 18.46", "Ir 3.40 6.74 18.47", "Ir 7.94 5.46 18.48", "Ir 7.04 8.03 18.50", "Ir 5.23 13.14 18.51", "Ir 9.76 11.87 18.52", "Ir 6.58 15.07 19.81", "Ir 8.40 9.94 19.81", "Ir 10.20 4.81 19.82", "Ir 4.78 8.66 19.82", "Ir 2.97 13.79 19.82", "Ir 3.87 11.22 19.82", "Ir 5.67 6.10 19.86", "Ir 9.31 7.38 19.86", "Ir 7.50 12.51 19.87", "Ir 4.31 4.18 21.15", "Ir 10.66 9.31 21.16", "Ir 6.14 10.58 21.16", "Ir 7.94 5.46 21.20", "Ir 8.85 14.43 21.20", "Ir 7.03 8.02 21.20", "Ir 9.76 11.88 21.20", "Ir 3.41 6.74 21.21", "Ir 5.23 13.14 21.21", "Ir 10.21 4.81 22.50", "Ir 6.58 15.08 22.52", "Ir 4.77 8.66 22.53", "Ir 3.87 11.22 22.54", "Ir 8.41 9.94 22.55", "Ir 11.13 13.79 22.56", "Ir 9.30 7.38 22.57", "Ir 7.49 12.50 22.57", "Ir 5.67 6.10 22.58", "Ir 4.32 15.71 23.87", "Ir 10.68 9.31 23.87", "Ir 6.13 10.56 23.87", "Ir 9.77 11.87 23.91", "Ir 7.93 5.48 23.92", "Ir 7.04 8.02 23.92", "Ir 5.22 13.14 23.92", "Ir 8.86 14.40 23.92", "Ir 3.42 6.74 23.93", "Ir 10.20 16.36 25.18", "Ir 6.57 15.05 25.20", "Ir 8.42 9.97 25.21", "Ir 3.88 11.22 25.28", "Ir 4.77 8.66 25.28", "Ir 11.06 13.75 25.29", "Ir 7.50 12.48 25.29", "Ir 9.28 7.41 25.32", "Ir 5.75 6.19 25.37"]}, "notes_on_the_results": {"doubts": ["In r²SCAN the cleaved cell is spin-polarised."]}, "run_times": ["search for the boundary's low forms, on the learned potential NEP89 (in LAMMPS) and the learned potential PET-MAD, 2 runs: 1,730 to 1,791 s each on 16 vCPUs (AMD EPYC, Intel Xeon).", "r²SCAN relaxation of the bulk, in our DFT code (1 atoms): 14 s on 16 vCPUs (AMD EPYC).", "r²SCAN relaxation of one form of the boundary, with single points of it and of the perfect crystal, in our DFT code, 3 runs (162 to 170 atoms): 722 to 1,601 s each on 32 vCPUs (AMD EPYC, Intel Xeon).", "r²SCAN single points of the bicrystal and the perfect crystal, in our DFT code, in which at least one calculation stopped for want of memory: 6,371 s on 32 vCPUs (Intel Xeon).", "r²SCAN single points of the bicrystal and the perfect crystal, in our DFT code, 3 runs (162 to 170 atoms): 169 to 191 s each on one H100.", "search for the weakest cut, on the learned potential PET-MAD (170 atoms): 170 s on 16 vCPUs (AMD EPYC).", "r²SCAN relaxation and single point of the cleaved cell, in our DFT code, in which at least one calculation stopped for want of memory, 2 runs (170 atoms): 969 to 2,915 s each on 32 vCPUs (AMD EPYC, Intel Xeon).", "r²SCAN relaxation and single point of the cleaved cell, in our DFT code, 2 runs (170 atoms): 262 to 378 s each on one H100.", "PBEsol relaxation of the bulk, in our DFT code (1 atoms): 16 s on 16 vCPUs (AMD EPYC).", "PBEsol single points of the bicrystal and the perfect crystal, in our DFT code (170 atoms): 93 s on one H100.", "PBEsol single point of the cleaved cell, in our DFT code (170 atoms): 47 s on one H100.", "RPBE relaxation of the bulk, in our DFT code (1 atoms): 12 s on 16 vCPUs (AMD EPYC).", "RPBE single points of the bicrystal and the perfect crystal, in our DFT code (170 atoms): 58 s on one H100.", "RPBE single point of the cleaved cell, in our DFT code (170 atoms): 48 s on one H100.", "search for the perfect crystal's weakest flat cut, on the learned potential PET-MAD (11 atoms): 18 s on 8 vCPUs (AMD EPYC).", "r²SCAN relaxation and single point of the cleaved cell, in our DFT code (11 atoms): 485 s on 8 vCPUs (Intel Xeon)."]}